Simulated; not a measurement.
{"formula": "SrBiCuS3", "space_group": "P2_1/m", "property": "infrared spectrum", "method": {"name": "r²SCAN, from the harmonic vibrations at Γ and the Born charges", "program": "dft", "known_error": "In our tests of r²SCAN on 200 measured infrared and Raman lines of 41 crystals, half of the frequencies were within 1.6% and nine in ten within 7%, soft ones worst, but no intensity was compared with a measurement."}, "notes": ["By symmetry, the optical modes are 12Ag + 6Bg, seen in Raman spectra alone; and 5Au + 10Bu, seen in infrared spectra alone.", "Only a few kinds of bond are examined in naming a mode's motion, so it may also stretch others.", "The lines are at their harmonic, transverse frequencies. Stability away from Γ wasn't calculated. Intensities are areas, averaged over directions and for a mole of the formula as it's written. A relative one has the largest as 100, and is null where symmetry forbids the line. Brackets give the direction of the field that is absorbed. Only the main shares of the kinetic energy are given.", "The remaining notes are on the crystal's structure and ground state.", "The ground state's two gaps alone don't show whether spin–orbit coupling has inverted the bands.", "r²SCAN puts Cu's and Ag's filled d levels too high, so such a compound's gap is typically 0.6 to 1.1 eV too narrow, and can close.", "With spin–orbit coupling a gap in r²SCAN is usually too narrow, unless the bands are inverted, so it needn't be nearer the real one than the gap without."], "caution": "Some of these results are doubtful; see the notes after them.", "structure": {"cell": {"a": 8.471, "b": 3.974, "c": 8.665, "beta": 102.6}, "sites": [["Sr", "2e", 0.178, 0.25, 0.2358], ["Bi", "2e", 0.6661, 0.25, 0.1688], ["Cu", "2e", 0.08, 0.25, 0.5825], ["S", "2e", 0.1057, 0.25, 0.8637], ["S", "2e", 0.5728, 0.25, 0.8331], ["S", "2e", 0.7949, 0.25, 0.4936]], "relaxed_in": "r²SCAN", "starting_structure": "a calculated one from the Alexandria database"}, "values": {"infrared_active_lines": 15, "strongest_line_cm-1": 144, "its_intensity_km_per_mol": 1000, "total_intensity_km_per_mol": 2984, "highest_polar_longitudinal_frequency_cm-1": 286, "lines": [{"frequency_cm-1": 44, "symmetry": "Bg", "relative_intensity": null, "raman_active": true, "kinetic_energy": "Bi 97%"}, {"frequency_cm-1": 45, "symmetry": "Ag", "relative_intensity": null, "raman_active": true, "kinetic_energy": "Bi 67%, Sr 24%"}, {"frequency_cm-1": 50, "symmetry": "Au (∥ b)", "relative_intensity": 2, "raman_active": false, "kinetic_energy": "Cu 56%, Bi 35%"}, {"frequency_cm-1": 56, "symmetry": "Bu (⊥ b)", "relative_intensity": 0, "raman_active": false, "kinetic_energy": "Cu 53%, S 19%, Sr 18%"}, {"frequency_cm-1": 67, "symmetry": "Au (∥ b)", "relative_intensity": 23, "raman_active": false, "kinetic_energy": "Sr 39%, Cu 23%, S 20%"}, {"frequency_cm-1": 70, "symmetry": "Ag", "relative_intensity": null, "raman_active": true, "kinetic_energy": "Bi 53%, Sr 36%"}, {"frequency_cm-1": 71, "symmetry": "Bg", "relative_intensity": null, "raman_active": true, "kinetic_energy": "Sr 52%, Cu 28%, S 19%"}, {"frequency_cm-1": 82, "symmetry": "Bu (⊥ b)", "relative_intensity": 2, "raman_active": false, "kinetic_energy": "Cu 52%, Bi 36%"}, {"frequency_cm-1": 92, "symmetry": "Ag", "relative_intensity": null, "raman_active": true, "kinetic_energy": "Cu 64%, Bi 18%"}, {"frequency_cm-1": 95, "symmetry": "Bg", "relative_intensity": null, "raman_active": true, "kinetic_energy": "Cu 56%, Sr 33%"}, {"frequency_cm-1": 101, "symmetry": "Ag", "relative_intensity": null, "raman_active": true, "kinetic_energy": "Cu 91%"}, {"frequency_cm-1": 101, "symmetry": "Bu (⊥ b)", "relative_intensity": 5, "raman_active": false, "kinetic_energy": "Sr 40%, Cu 27%, Bi 25%"}, {"frequency_cm-1": 120, "symmetry": "Ag", "relative_intensity": null, "raman_active": true, "kinetic_energy": "Sr 62%, Cu 18%"}, {"frequency_cm-1": 129, "symmetry": "Bu (⊥ b)", "relative_intensity": 27, "raman_active": false, "kinetic_energy": "Sr 78%"}, {"frequency_cm-1": 136, "symmetry": "Au (∥ b)", "relative_intensity": 75, "raman_active": false, "kinetic_energy": "S 68%, Sr 29%"}, {"frequency_cm-1": 136, "symmetry": "Ag", "relative_intensity": null, "raman_active": true, "kinetic_energy": "Sr 59%, Bi 31%"}, {"frequency_cm-1": 144, "symmetry": "Bu (⊥ b)", "relative_intensity": 100, "raman_active": false, "kinetic_energy": "S 75%, Sr 16%"}, {"frequency_cm-1": 145, "symmetry": "Ag", "relative_intensity": null, "raman_active": true, "kinetic_energy": "S 91%"}, {"frequency_cm-1": 151, "symmetry": "Bg", "relative_intensity": null, "raman_active": true, "kinetic_energy": "S 89%"}, {"frequency_cm-1": 156, "symmetry": "Au (∥ b)", "relative_intensity": 17, "raman_active": false, "kinetic_energy": "S 85%", "motion": "stretches Cu–S"}, {"frequency_cm-1": 197, "symmetry": "Bu (⊥ b)", "relative_intensity": 29, "raman_active": false, "kinetic_energy": "S 77%", "motion": "stretches Cu–S"}, {"frequency_cm-1": 199, "symmetry": "Bu (⊥ b)", "relative_intensity": 0, "raman_active": false, "kinetic_energy": "S 74%, Cu 24%", "motion": "stretches Cu–S"}, {"frequency_cm-1": 204, "symmetry": "Bg", "relative_intensity": null, "raman_active": true, "kinetic_energy": "S 83%", "motion": "stretches Cu–S"}, {"frequency_cm-1": 205, "symmetry": "Ag", "relative_intensity": null, "raman_active": true, "kinetic_energy": "S 89%"}, {"frequency_cm-1": 206, "symmetry": "Bu (⊥ b)", "relative_intensity": 10, "raman_active": false, "kinetic_energy": "S 90%"}, {"frequency_cm-1": 211, "symmetry": "Au (∥ b)", "relative_intensity": 2, "raman_active": false, "kinetic_energy": "S 99%"}, {"frequency_cm-1": 217, "symmetry": "Bg", "relative_intensity": null, "raman_active": true, "kinetic_energy": "S 97%"}, {"frequency_cm-1": 221, "symmetry": "Ag", "relative_intensity": null, "raman_active": true, "kinetic_energy": "S 91%"}, {"frequency_cm-1": 228, "symmetry": "Ag", "relative_intensity": null, "raman_active": true, "kinetic_energy": "S 95%"}, {"frequency_cm-1": 259, "symmetry": "Bu (⊥ b)", "relative_intensity": 3, "raman_active": false, "kinetic_energy": "S 98%"}, {"frequency_cm-1": 267, "symmetry": "Ag", "relative_intensity": null, "raman_active": true, "kinetic_energy": "S 98%", "motion": "stretches Cu–S"}, {"frequency_cm-1": 273, "symmetry": "Bu (⊥ b)", "relative_intensity": 4, "raman_active": false, "kinetic_energy": "S 99%"}, {"frequency_cm-1": 283, "symmetry": "Ag", "relative_intensity": null, "raman_active": true, "kinetic_energy": "S 97%"}]}, "ground_state": {"method": "r²SCAN", "program": "dft", "energy_above_hull_meV_per_atom": 15, "magnetic_order": "none"}, "notes_on_the_results": {"notes": ["The Born charges, as means over directions and each element's atoms, are 2.93 for Sr, 4.82 for Bi, 0.59 for Cu and −2.78 for S. A line's dipole needn't follow from the mean Born charges, since their principal values run from 2.39 to 3.79 for Sr, from 2.42 to 6.15 for Bi, from 0.26 to 0.90 for Cu and from −3.65 to −1.24 for S.", "Spin–orbit coupling more than halves the gap in r²SCAN, so these values, which leave it out, may be far off.", "The remaining notes are on the crystal's structure and ground state.", "The crystal lies 15 meV per atom above another structure of this formula, one built by analogy with a form of SrLaCuS₃, in space group Pnma."]}, "run_times": {"this_property": ["r²SCAN DFPT Γ-point phonons, permittivity and Born charges with their ground state (12 atoms, 80 k-points, further k-points of its own for the field's response): 97 s on 16 vCPUs (Intel Xeon)."]}}